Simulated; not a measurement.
{"formula": "NaIn2WF8", "space_group": "C2/m", "property": "effective masses", "method": {"name": "r²SCAN+U without spin–orbit coupling or phonons, as the bare bands' conductivity masses, averaged over each edge's carriers at 300 K", "program": "The DFT code and BoltzTraP2 26.3.1", "known_error": "We have no test on magnets, whose masses depend strongly on the functional and the U."}, "notes": ["A carrier's mass is the harmonic mean over directions.", "The distance to the next band is the least at one k-point, among the states within 0.1 eV of the edge.", "Spin–orbit coupling on its heavy atoms can change the masses markedly.", "The moments are held in their order, which a real crystal may have lost at 300 K. Another order, even of nearly the same energy, can halve or double a heavy mass.", "These masses can depend strongly on the U, and with the same U two codes differed by a quarter in one of our tests. Real carriers in such a crystal may hop as small polarons, which are left out.", "The remaining notes are on the crystal's structure and ground state.", "The gap in r²SCAN+U may be too narrow, but a U on Mo or W can also open a gap in a crystal that is really a metal.", "r²SCAN+U can choose the wrong magnetic order, or give one to a crystal that really has none."], "caution": "Some of these results are doubtful; see the notes after them.", "values": {"electron_mass_mₑ": 0.81, "electron_masses_by_direction_mₑ": {"at 12° from c": 0.31, "at 12° from the normal to the bc plane": 2.7, "along b": 12}, "electron_density_of_states_mass_mₑ": 1.9, "effective_density_of_conduction_states_at_300_K_per_cm3": 6.6e+19, "distance_to_the_next_conduction_band_of_its_spin_eV": 0.54, "hole_mass_mₑ": 1.2, "hole_masses_by_direction_mₑ": {"at 3° from the normal to the ab plane": 0.49, "at 3° from a": 4.4, "along b": 5.0}, "hole_density_of_states_mass_mₑ": 4.9, "effective_density_of_valence_states_at_300_K_per_cm3": 2.7e+20, "distance_to_the_next_valence_band_of_its_spin_eV": 1.52}, "structure": {"cell": {"a": 7.542, "b": 7.507, "c": 6.691, "beta": 93.06}, "sites": [["Na", "2a", 0, 0, 0], ["In", "4i", 0.4856, 0, 0.7308], ["W", "2c", 0, 0, 0.5], ["F", "4g", 0, 0.328, 0], ["F", "4i", 0.1832, 0, 0.7397], ["F", "8j", 0.1238, 0.1782, 0.3488]], "relaxed_in": "r²SCAN+U (U = 3 eV on W)", "starting_structure": "a calculated one from the Alexandria database"}, "ground_state": {"method": "r²SCAN+U", "program": "dft", "energy_above_hull_meV_per_atom": 181, "magnetic_order": "antiferromagnetic", "kind_of_order_is_decided_in_this_method": false}, "notes_on_the_results": {"notes": ["The gap of these bands, 0.42 eV, is well under HSE06's, 0.89, so their edges may be other states than the real ones, or have other shapes.", "The magnetic cell is twice as large as the crystal's primitive cell. That folds the bands, so the next band can be the same one, brought from another wavevector.", "The remaining notes are on the crystal's structure and ground state.", "The crystal's relaxation began in space group P-1 with 12 atoms in the primitive cell, and ended within 0.03 Å of the higher symmetry of space group C2/m.", "Started from a learned potential's guess instead, DFT relaxes the crystal into another form, with space group P-1 and 17.67 Å³ per atom, which is 22 meV per atom lower, and which the energy above the hull doesn't count.", "The lowest calculated mixture of competing phases rests on the fitted energy of W, with which that metal's compounds are usually off by 0.1 eV for each of its atoms, and seldom by over 0.3. Alloys and other metal-rich compounds of W are left out in r²SCAN+U, and one of them might lower the mixture.", "The ground state leaves out spin–orbit coupling, which is strong on W, and can change or remove the moments, and with them the order and any gap."]}, "run_times": {"this_property": ["r²SCAN+U single point with band energies, 6 runs (24 atoms, 120 k-points, spin-polarised): from 55 s (bands at 1 k-point) to 2.0 min (bands at 320 k-points) on 16 vCPUs (Intel Xeon), summing to 9.8 min.", "BoltzTraP2, band interpolation and Boltzmann transport (24 atoms, 4 bands, 609 irreducible k-points): 5 s on 4 vCPUs (AMD EPYC).", "Together these used 2.6 vCPU-hours."]}}